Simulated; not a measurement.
{"formula": "Pr3Si2S8Br", "space_group": "C2/c", "property": "large polarons", "method": {"name": "r²SCAN, by Fröhlich's model and Feynman's solution of it, from the band masses, the Born charges and the vibrations at Γ", "program": "our DFT code", "known_error": "In our tests on six simple semiconductors and halides, the electrons' coupling lay within 20% of the value that follows from measurements in five (listed by Devreese, arXiv:cond-mat/0004497) and was half of it in CuCl (whose measured phonon we took from memory), and holes, edges of d or f bands and compounds of Pb, Bi or Po weren't tested; none of those tests used our PAW files with 4f in the core."}, "notes": ["Spin–orbit coupling is left out. Where an edge is made of the levels of Br, other than s levels, it can change that carrier's mass severalfold, and the other values change with the mass.", "With 4f held in the core, the band edges are those of the other electrons, and the real crystal may have a 4f level between them.", "Masses are in electron masses, at the polar phonons' energy from each band edge, and α is the Fröhlich coupling. The model leaves out short-range forces, which can trap a carrier whatever its α.", "Here k is in the reciprocal vectors of the cell that is given.", "The remaining notes are on the crystal's structure and ground state.", "Pr is calculated as trivalent, with its 4f electrons held in the core, so their moment and levels are left out. Its PAW file is pslibrary's, regenerated with an added f projector that was set by agreement with VASP.", "The gap in r²SCAN is usually too narrow, but the 4f levels that are left out, above all Pr's and Tb's, can really lie inside a wide gap, and make the real one narrower still."], "caution": "Some of these results are doubtful; see the notes after them.", "structure": {"cell": {"a": 15.831, "b": 7.786, "c": 11.005, "beta": 97.21}, "sites": [["Pr", "4e", 0, 0.1073, 0.25], ["Pr", "8f", 0.1952, 0.379, 0.6844], ["Si", "8f", 0.1602, 0.034, 0.0305], ["S", "8f", 0.0668, 0.1546, 0.5495], ["S", "8f", 0.1459, 0.2467, 0.1448], ["S", "8f", 0.1487, 0.0946, 0.842], ["S", "8f", 0.2169, 0.4287, 0.4155], ["Br", "4e", 0, 0.5047, 0.25]], "relaxed_in": "r²SCAN", "starting_structure": "a measured one from the Crystallography Open Database"}, "values": {"electron_frohlich_coupling": null, "electron_polaron_binding_meV": null, "electron_polaron_mass_m_e": null, "hole_frohlich_coupling": null, "hole_polaron_binding_meV": null, "hole_polaron_mass_m_e": null, "mean_longitudinal_polar_phonon_meV": 26}, "ground_state": {"method": "r²SCAN", "program": "our DFT code", "energy_above_hull_meV_per_atom": 0, "magnetic_order_without_4f_moments": "none"}, "notes_on_the_results": {"notes": ["ε∞ is 5.62 and ε₀ is 13.2, and 1/ε∞ − 1/ε₀, as a mean over directions, is 0.102. The longitudinal polar modes that screen most lie between 10 and 70 meV. One mean stands for them only roughly.", "Electrons, at a point near k = (0.17, 0, 0.44): the conductivity mass is 1.0, and α uses ⟨√m⟩² = 1.2. Summed over the polar modes, α is 2.67, and with a mean phonon of 26 meV the length √(ħ/2mω) is 11.0 Å. The polaron is bound by 72.9 meV, and its mass is 1.9. By direction and band, the masses run from about 0.87 to 4.1 or more, so one mass stands for them only roughly. None of these numbers for the electrons counts as a value, since their band is so far from a parabola that the fitted conductivity mass may be far too light, and since in r²SCAN another valley at a point near k = (0, 0.01, 0), or a flat stretch of the band, lies within 0.05 eV of their edge, and the model leaves that out.", "Holes, at Γ: the conductivity mass is 1.0, and α uses ⟨√m⟩² = 1.3. Summed over the polar modes, α is 2.76, and with a mean phonon of 27 meV the length √(ħ/2mω) is 10.4 Å. The polaron is bound by 76.6 meV, and its mass is 2.5. With the band's anisotropy, the coupling is taken to add to the polaron's mass as α = 3.76 would in a round band. By direction and band, the masses run from about 0.42 to 3.0 or more, so one mass stands for them only roughly. None of these numbers for the holes counts as a value, since in r²SCAN another valley at a point near k = (0.37, 0.44, 0.37), or a flat stretch of the band, lies within 0.05 eV of their edge, and the model leaves that out."]}, "run_times": {"this_property": ["Our DFT code, r²SCAN DFPT Γ-point phonons, permittivity and Born charges with their ground state (28 atoms, 18 k-points, 144-point k-mesh for the field's response in a reduced basis): 18 min on 16 vCPUs (AMD EPYC).", "Our DFT code, r²SCAN single point with band energies, 7 runs (28 atoms, 18 k-points): from 9 s (bands at 5 k-points) to 31 s (bands at 197 k-points) on 16 vCPUs (AMD EPYC), summing to 2.1 min.", "Our DFT code, r²SCAN single point with band energies (28 atoms, 18 k-points, bands at 1 k-point): 16 s on 4 vCPUs (AMD EPYC).", "Together these used 5.4 vCPU-hours."]}}